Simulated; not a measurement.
{"formula": "MgO", "space_group": "P6_3mc", "property": "spin–orbit splittings at the band edges", "method": {"name": "r²SCAN with spin–orbit coupling", "program": "dft", "known_error": "In our tests on 11 semiconductors with no atom heavier than tellurium, r²SCAN's split-off energies were typically 5% under the measured ones (in Carrier and Wei, arXiv:cond-mat/0403409), while its gaps are usually too narrow, and its spin splittings have had only one test against measurement (Sakano et al., arXiv:1205.3005)."}, "notes": ["The bands, and so the gap, were made self-consistent with spin–orbit coupling, with no atom moved.", "The remaining notes are on the crystal's structure and ground state.", "The gap in r²SCAN is typically 20 to 30% too narrow, by our tests."], "values": {"r²SCAN_gap_without_the_coupling_eV": 4.31, "r²SCAN_gap_with_the_coupling_eV": 4.31, "valence_top_at": "Γ", "conduction_bottom_at": "Γ", "valence_spin_splitting_meV": 0, "valence_spin_splitting_coefficient_α_eV_Å": "under 0.05", "conduction_spin_splitting_meV": 0, "conduction_spin_splitting_coefficient_α_eV_Å": "under 0.05"}, "measured": ["Measured on MgO (rock-salt, Fm-3m): band gap 7.8 eV (approximate).", "Measured on MgO (Fm-3m): band gap 7.8 eV (direct).", "Measured on MgO (phase not stated): band gap 7.8 eV (bulk value, approximate)."], "structure": {"cell": {"a": 3.247, "c": 10.397}, "sites": [["Mg", "2a", 0, 0, 0], ["Mg", "2b", "1/3", "2/3", 0.2486], ["O", "2a", 0, 0, 0.3087], ["O", "2b", "1/3", "2/3", 0.0591]], "relaxed_in": "r²SCAN", "starting_structure": "a calculated one from the Alexandria database"}, "ground_state": {"method": "r²SCAN", "program": "dft", "energy_above_hull_meV_per_atom": 135, "magnetic_order": "none"}, "notes_on_the_results": {"notes": ["Without the coupling, neither edge is a threefold level that lies clear of the other bands, so no split-off energy is given.", "Spins at the valence edge: the band's two branches lie within 1 meV of each other. Near Γ they have no splitting that is linear in k, or one with a coefficient under 0.05 eV Å. The fit gives about 0.008, which is too small to be resolved here.", "Spins at the conduction edge: the band's two branches lie within 1 meV of each other. Near Γ they have no splitting that is linear in k, or one with a coefficient under 0.05 eV Å.", "The remaining notes are on the crystal's structure and ground state.", "The crystal lies 135 meV per atom above another structure of this formula, a measured one (COD 9006768) in space group Fm-3m."]}, "run_times": {"this_property": ["r²SCAN+SOC single point with band energies (8 atoms, 147 k-points, with a search for the band edges over many further k-points): 11 s on 16 vCPUs (Intel Xeon)."]}}